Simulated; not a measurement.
{"series": "A molecule breaks one of a surface atom's bonds (the etchant: HF; the surface: α-cristobalite SiO₂(101) with 4.9 single silanols per nm²; the site: 1; the bond: to *NH (a back bond); the atom's end groups: F₂(CH₃); the atom's bonds to the solid: 1; the added atom: Si through NH)", "what_changes": "the proton's relay", "about": "These values are gathered from the members' own records, and the series may have further members that aren't given here. A pair of members is compared in the methods that have both. The methods disagree on it if two put it in opposite orders, each by more than any stated margin, and it's otherwise too close to tell if one is within that margin. Signs are counted likewise. A percentage is null where the mean size is within the margin. Agreement between methods doesn't show that they're right.", "quantities": [{"quantity": "the barrier from the lowest earlier minimum on the surface to the saddle, in eV", "methods_and_checks": ["Plane-wave PAW DFT on slabs in VASP 6.6.1, with no zero-point terms. A learned potential proposed the structures, r²SCAN+rVV10 converged them, and any other method is a single point on those. Where 17 saddles from the same search were set against experiments, mostly for small molecules on silicon and metals, r²SCAN+rVV10's energy from the gas was off by 0.38 eV on average (70% of their mean size), and too low in 16. Against seven measured activation energies of eliminations from silanes, halodisilanes and germanes in the gas, r²SCAN+rVV10 with zero-point terms was off by 0.18 eV on average (8%), and missed our mark on the changes between like reactions (0.28 eV off, or about 100% of their mean size). On those molecules ωB97M-V (7%) and CCSD(T) (5%) met our marks. The highest step of one atom's removal didn't predict the measured activation energies of eight whole etches of Si and SiO₂, and missed our mark. Three of those, all by halogens or their atoms, had a stage for which no path to a stable product was found, and the other five were off by 0.8 eV on average (about 80%). These checks, and any counts of repeated searches, are from calculations in our DFT code, another code. The quickest 26 of 28 steps that were searched afresh in both codes had the same sort of outcome, though in one a search found only a part of the path. Their r²SCAN+rVV10 barriers and other energies differed by a mean 0.018 eV (under 2%), and by at most 0.05 eV but for two reaction energies (0.13 and 0.28 eV), whose searches probably found different products. The other 2 weren't compared. RPBE has no dispersion term, so can put a state that dispersion binds, as it does a large adsorbed molecule, far too high. The methods' agreement is therefore also counted without it. A value “on a cluster” is a hybrid's on the slab, corrected to the named method on a cluster that is cut from it, and so isn't independent of that hybrid's."]}, {"quantity": "the largest rise on the whole way from the reactants to the products, any desorption included, in eV", "methods_and_checks": ["Plane-wave PAW DFT on slabs in VASP 6.6.1, with no zero-point terms. A learned potential proposed the structures, r²SCAN+rVV10 converged them, and any other method is a single point on those. Where 17 saddles from the same search were set against experiments, mostly for small molecules on silicon and metals, r²SCAN+rVV10's energy from the gas was off by 0.38 eV on average (70% of their mean size), and too low in 16. Against seven measured activation energies of eliminations from silanes, halodisilanes and germanes in the gas, r²SCAN+rVV10 with zero-point terms was off by 0.18 eV on average (8%), and missed our mark on the changes between like reactions (0.28 eV off, or about 100% of their mean size). On those molecules ωB97M-V (7%) and CCSD(T) (5%) met our marks. The highest step of one atom's removal didn't predict the measured activation energies of eight whole etches of Si and SiO₂, and missed our mark. Three of those, all by halogens or their atoms, had a stage for which no path to a stable product was found, and the other five were off by 0.8 eV on average (about 80%). These checks, and any counts of repeated searches, are from calculations in our DFT code, another code. The quickest 26 of 28 steps that were searched afresh in both codes had the same sort of outcome, though in one a search found only a part of the path. Their r²SCAN+rVV10 barriers and other energies differed by a mean 0.018 eV (under 2%), and by at most 0.05 eV but for two reaction energies (0.13 and 0.28 eV), whose searches probably found different products. The other 2 weren't compared. RPBE has no dispersion term, so can put a state that dispersion binds, as it does a large adsorbed molecule, far too high. The methods' agreement is therefore also counted without it. A value “on a cluster” is a hybrid's on the slab, corrected to the named method on a cluster that is cut from it, and so isn't independent of that hybrid's."]}, {"quantity": "the saddle's energy from the gas, in eV", "methods_and_checks": ["Plane-wave PAW DFT on slabs in VASP 6.6.1, with no zero-point terms. A learned potential proposed the structures, r²SCAN+rVV10 converged them, and any other method is a single point on those. Where 17 saddles from the same search were set against experiments, mostly for small molecules on silicon and metals, r²SCAN+rVV10's energy from the gas was off by 0.38 eV on average (70% of their mean size), and too low in 16. Against seven measured activation energies of eliminations from silanes, halodisilanes and germanes in the gas, r²SCAN+rVV10 with zero-point terms was off by 0.18 eV on average (8%), and missed our mark on the changes between like reactions (0.28 eV off, or about 100% of their mean size). On those molecules ωB97M-V (7%) and CCSD(T) (5%) met our marks. The highest step of one atom's removal didn't predict the measured activation energies of eight whole etches of Si and SiO₂, and missed our mark. Three of those, all by halogens or their atoms, had a stage for which no path to a stable product was found, and the other five were off by 0.8 eV on average (about 80%). These checks, and any counts of repeated searches, are from calculations in our DFT code, another code. The quickest 26 of 28 steps that were searched afresh in both codes had the same sort of outcome, though in one a search found only a part of the path. Their r²SCAN+rVV10 barriers and other energies differed by a mean 0.018 eV (under 2%), and by at most 0.05 eV but for two reaction energies (0.13 and 0.28 eV), whose searches probably found different products. The other 2 weren't compared. RPBE has no dispersion term, so can put a state that dispersion binds, as it does a large adsorbed molecule, far too high. The methods' agreement is therefore also counted without it. A value “on a cluster” is a hybrid's on the slab, corrected to the named method on a cluster that is cut from it, and so isn't independent of that hybrid's."]}, {"quantity": "the adsorption energy, in eV", "methods_and_checks": ["Plane-wave PAW DFT on slabs in VASP 6.6.1, with no zero-point terms. A learned potential proposed the structures, r²SCAN+rVV10 converged them, and any other method is a single point on those. Where 17 saddles from the same search were set against experiments, mostly for small molecules on silicon and metals, r²SCAN+rVV10's energy from the gas was off by 0.38 eV on average (70% of their mean size), and too low in 16. Against seven measured activation energies of eliminations from silanes, halodisilanes and germanes in the gas, r²SCAN+rVV10 with zero-point terms was off by 0.18 eV on average (8%), and missed our mark on the changes between like reactions (0.28 eV off, or about 100% of their mean size). On those molecules ωB97M-V (7%) and CCSD(T) (5%) met our marks. The highest step of one atom's removal didn't predict the measured activation energies of eight whole etches of Si and SiO₂, and missed our mark. Three of those, all by halogens or their atoms, had a stage for which no path to a stable product was found, and the other five were off by 0.8 eV on average (about 80%). These checks, and any counts of repeated searches, are from calculations in our DFT code, another code. The quickest 26 of 28 steps that were searched afresh in both codes had the same sort of outcome, though in one a search found only a part of the path. Their r²SCAN+rVV10 barriers and other energies differed by a mean 0.018 eV (under 2%), and by at most 0.05 eV but for two reaction energies (0.13 and 0.28 eV), whose searches probably found different products. The other 2 weren't compared. RPBE has no dispersion term, so can put a state that dispersion binds, as it does a large adsorbed molecule, far too high. The methods' agreement is therefore also counted without it. A value “on a cluster” is a hybrid's on the slab, corrected to the named method on a cluster that is cut from it, and so isn't independent of that hybrid's."], "members": [{"member": "H₂O", "r²SCAN+rVV10": -1.42, "CCSD(T) on a cluster": -1.21, "HSE06-D3(BJ)": -1.33, "rev-vdW-DF2": -1.32, "RPBE": -0.76, "ωB97M-V on a cluster": -1.26}, {"member": "NH₃", "note": "Its own record lists a doubt. In its adsorbed complex a proton is shared or has passed to a base.", "r²SCAN+rVV10": -1.75, "CCSD(T) on a cluster": -1.5, "HSE06-D3(BJ)": -1.69, "rev-vdW-DF2": -1.69, "RPBE": -0.93, "ωB97M-V on a cluster": -1.6}, {"member": "none", "r²SCAN+rVV10": -0.79, "HSE06-D3(BJ)": -0.77, "rev-vdW-DF2": -0.74, "RPBE": -0.4}], "agreement": {"margin": 0.03, "all methods but CCSD(T) on a cluster and RPBE and ωB97M-V on a cluster": {"on_each_member's_sign": {"agree": 3, "disagree": 0}, "on_each_pair's_order": {"agree": 3, "disagree": 0}}, "all methods": {"on_each_member's_sign": {"agree": 3, "disagree": 0}, "on_each_pair's_order": {"agree": 3, "disagree": 0}}, "HSE06-D3(BJ) against r²SCAN+rVV10": {"on_each_member's_sign": {"agree": 3, "disagree": 0}, "on_each_pair's_order": {"agree": 3, "disagree": 0}, "mean_difference": 0.0567, "mean_absolute_difference_as_percent_of_the_mean_size": 4.3, "mean_absolute_difference_in_changes_between_members_as_percent_of_their_mean_size": 7.3}, "rev-vdW-DF2 against r²SCAN+rVV10": {"on_each_member's_sign": {"agree": 3, "disagree": 0}, "on_each_pair's_order": {"agree": 3, "disagree": 0}, "mean_difference": 0.07, "mean_absolute_difference_as_percent_of_the_mean_size": 5.3, "mean_absolute_difference_in_changes_between_members_as_percent_of_their_mean_size": 5.2}, "RPBE against r²SCAN+rVV10": {"on_each_member's_sign": {"agree": 3, "disagree": 0}, "on_each_pair's_order": {"agree": 3, "disagree": 0}, "mean_difference": 0.623, "mean_absolute_difference_as_percent_of_the_mean_size": 47.2, "mean_absolute_difference_in_changes_between_members_as_percent_of_their_mean_size": 44.8}, "CCSD(T) on a cluster against r²SCAN+rVV10": {"on_each_member's_sign": {"agree": 2, "disagree": 0}, "on_each_pair's_order": {"agree": 1, "disagree": 0}, "mean_difference": 0.23, "mean_absolute_difference_as_percent_of_the_mean_size": 14.5, "mean_absolute_difference_in_changes_between_members_as_percent_of_their_mean_size": 12.1}, "ωB97M-V on a cluster against r²SCAN+rVV10": {"on_each_member's_sign": {"agree": 2, "disagree": 0}, "on_each_pair's_order": {"agree": 1, "disagree": 0}, "mean_difference": 0.155, "mean_absolute_difference_as_percent_of_the_mean_size": 9.8, "mean_absolute_difference_in_changes_between_members_as_percent_of_their_mean_size": 3.0}}}, {"quantity": "the reaction energy, in eV", "methods_and_checks": ["Plane-wave PAW DFT on slabs in VASP 6.6.1, with no zero-point terms. A learned potential proposed the structures, r²SCAN+rVV10 converged them, and any other method is a single point on those. Where 17 saddles from the same search were set against experiments, mostly for small molecules on silicon and metals, r²SCAN+rVV10's energy from the gas was off by 0.38 eV on average (70% of their mean size), and too low in 16. Against seven measured activation energies of eliminations from silanes, halodisilanes and germanes in the gas, r²SCAN+rVV10 with zero-point terms was off by 0.18 eV on average (8%), and missed our mark on the changes between like reactions (0.28 eV off, or about 100% of their mean size). On those molecules ωB97M-V (7%) and CCSD(T) (5%) met our marks. The highest step of one atom's removal didn't predict the measured activation energies of eight whole etches of Si and SiO₂, and missed our mark. Three of those, all by halogens or their atoms, had a stage for which no path to a stable product was found, and the other five were off by 0.8 eV on average (about 80%). These checks, and any counts of repeated searches, are from calculations in our DFT code, another code. The quickest 26 of 28 steps that were searched afresh in both codes had the same sort of outcome, though in one a search found only a part of the path. Their r²SCAN+rVV10 barriers and other energies differed by a mean 0.018 eV (under 2%), and by at most 0.05 eV but for two reaction energies (0.13 and 0.28 eV), whose searches probably found different products. The other 2 weren't compared. RPBE has no dispersion term, so can put a state that dispersion binds, as it does a large adsorbed molecule, far too high. The methods' agreement is therefore also counted without it. A value “on a cluster” is a hybrid's on the slab, corrected to the named method on a cluster that is cut from it, and so isn't independent of that hybrid's. A relay comes back unchanged, so it can't change this energy. Any differences here only show which forms of the surface and the product each case's search found."], "members": [{"member": "H₂O", "note": "It's to the lowest product found. The path's own is -0.53 eV in r²SCAN+rVV10.", "r²SCAN+rVV10": -0.64, "HSE06-D3(BJ)": -0.54, "rev-vdW-DF2": -0.64, "RPBE": -0.89}, {"member": "NH₃", "note": "Its own record lists a doubt. In its adsorbed complex a proton is shared or has passed to a base. It's to the lowest product found. The path's own is -0.44 eV in r²SCAN+rVV10.", "r²SCAN+rVV10": -0.64, "HSE06-D3(BJ)": -0.54, "rev-vdW-DF2": -0.64, "RPBE": -0.89}, {"member": "none", "note": "It's to the lowest product found. The path's own is -0.53 eV in r²SCAN+rVV10.", "r²SCAN+rVV10": -0.64, "HSE06-D3(BJ)": -0.54, "rev-vdW-DF2": -0.64, "RPBE": -0.89}], "agreement": {"margin": 0.03, "all methods but RPBE": {"on_each_member's_sign": {"agree": 3, "disagree": 0}, "on_each_pair's_order": {"agree": 0, "disagree": 0, "too_close_to_tell": 3}}, "all methods": {"on_each_member's_sign": {"agree": 3, "disagree": 0}, "on_each_pair's_order": {"agree": 0, "disagree": 0, "too_close_to_tell": 3}}, "HSE06-D3(BJ) against r²SCAN+rVV10": {"on_each_member's_sign": {"agree": 3, "disagree": 0}, "on_each_pair's_order": {"agree": 0, "disagree": 0, "too_close_to_tell": 3}, "mean_difference": 0.1, "mean_absolute_difference_as_percent_of_the_mean_size": 15.6, "mean_absolute_difference_in_changes_between_members_as_percent_of_their_mean_size": null}, "rev-vdW-DF2 against r²SCAN+rVV10": {"on_each_member's_sign": {"agree": 3, "disagree": 0}, "on_each_pair's_order": {"agree": 0, "disagree": 0, "too_close_to_tell": 3}, "mean_difference": 0.0, "mean_absolute_difference_as_percent_of_the_mean_size": 0.0, "mean_absolute_difference_in_changes_between_members_as_percent_of_their_mean_size": null}, "RPBE against r²SCAN+rVV10": {"on_each_member's_sign": {"agree": 3, "disagree": 0}, "on_each_pair's_order": {"agree": 0, "disagree": 0, "too_close_to_tell": 3}, "mean_difference": -0.25, "mean_absolute_difference_as_percent_of_the_mean_size": 39.1, "mean_absolute_difference_in_changes_between_members_as_percent_of_their_mean_size": null}}}]}